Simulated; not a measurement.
{"formula": "NbSeCl3", "space_group": "P2/c", "property": "Seebeck coefficient against doping and temperature", "of": {"carriers": "holes"}, "method": {"name": "Boltzmann equation at a constant relaxation time, on HSE06's bands with spin–orbit coupling, as our own script fitted them to its levels and r²SCAN's", "program": "The DFT code and BoltzTraP2 26.3.1", "known_error": "In our only tests with gaps over 1 eV in r²SCAN, on three oxides and TiCoSb, whose gaps reach 2.2 eV, it fell short of all 14 measured coefficients, typically by a third. Our checks add no k-points between the lines that a note describes, so a value can occasionally be off by several times what they show, above all where many bands cross near an edge, as in a supercell."}, "notes": ["Each mass is that of one parabolic band with as many holes and the same conductivity or Seebeck coefficient.", "The values without an axis are for grains of all orientations side by side. In so low a symmetry the axes are the conductivity's principal ones, which are found anew at each doping and temperature.", "While one sign of carrier conducts, the coefficient depends on how the relaxation time changes with energy, and not on its length. The second set of values has scattering in proportion to the density of states, which in doped crystals missed measurements by more, nearly always falling short, and sometimes had the wrong sign.", "The highest power factor is sought among the dopings of 10¹⁷ to 10²¹ per cm³ that give the coefficient the carriers' own sign, and leave the Fermi level within 0.5 eV of the gap.", "Doping only moves the Fermi level in the static crystal's bands, which is crude at 10²¹ per cm³. Phonon drag and polarons are left out, and whether the crystal can be so doped or so heated isn't calculated."], "caution": "The crystal's structure or ground state is in some doubt; see the notes after the results.", "structure": {"cell": {"a": 6.255, "b": 6.715, "c": 11.932, "beta": 98.67}, "sites": [["Nb", "4g", 0.0732, 0.145, 0.1459], ["Se", "4g", 0.1719, 0.429, 0.3016], ["Cl", "4g", 0.1563, 0.1793, 0.5446], ["Cl", "4g", 0.2508, 0.0507, 0.8046], ["Cl", "4g", 0.3612, 0.2905, 0.0673]], "relaxed_in": "r²SCAN+rVV10", "starting_structure": "a measured one from the Crystallography Open Database"}, "values": {"net_doping_per_cm3": [1e+18, 1e+19, 1e+20, 1e+21], "seebeck_coefficient_microvolt_per_K": {"300 K": [575, 378, 192, 62], "600 K": [672, 474, 280, 101], "900 K": [714, 516, 318, 124]}, "seebeck_coefficient_with_scattering_by_density_of_states_microvolt_per_K": {"300 K": [512, 314, 128, -6], "600 K": [603, 405, 210, 34], "900 K": [655, 457, 260, 68]}, "seebeck_coefficient_by_axis_microvolt_per_K": {"best conducting": {"300 K": [576, 379, 195, null], "600 K": [678, 480, 285, 106], "900 K": [718, 520, 322, 127]}, "second": {"300 K": [568, 371, 183, 48], "600 K": [660, 462, 268, 96], "900 K": [707, 509, 312, 121]}, "third": {"300 K": [584, 387, 203, 67], "600 K": [679, 481, 285, 99], "900 K": [714, 516, 318, 118]}}, "conductivity_over_relaxation_time_1e18_per_ohm_m_s": {"300 K": [0.014, 0.14, 1.3, 8.3], "600 K": [0.0092, 0.091, 0.88, 6.2], "900 K": [0.0062, 0.061, 0.6, 4.6]}, "conductivity_over_relaxation_time_by_axis_1e18_per_ohm_m_s": {"best conducting": {"300 K": [0.02, 0.19, 1.8, 13], "600 K": [0.013, 0.13, 1.3, 9.4], "900 K": [0.0092, 0.091, 0.89, 6.9]}, "second": {"300 K": [0.014, 0.14, 1.3, 6.7], "600 K": [0.0086, 0.086, 0.81, 5.2], "900 K": [0.0055, 0.055, 0.53, 3.9]}, "third": {"300 K": [0.0078, 0.078, 0.75, 5.6], "600 K": [0.0056, 0.056, 0.54, 4.0], "900 K": [0.0038, 0.038, 0.37, 2.8]}}, "undoped_seebeck_coefficient_microvolt_per_K": {"900 K": null}, "undoped_seebeck_coefficient_with_scattering_by_density_of_states_microvolt_per_K": {"900 K": -55}, "undoped_seebeck_coefficient_by_axis_microvolt_per_K": {"best conducting": {"900 K": -342}, "second": {"900 K": 231}, "third": {"900 K": 388}}, "undoped_conductivity_over_relaxation_time_1e18_per_ohm_m_s": {"900 K": 7.1e-05}, "undoped_conductivity_over_relaxation_time_by_axis_1e18_per_ohm_m_s": {"best conducting": {"900 K": 0.00013}, "second": {"900 K": 5e-05}, "third": {"900 K": 3e-05}}, "undoped_carriers_of_each_sign_per_cm3": {"900 K": 5300000000000000.0}, "fermi_level_below_the_valence_band_top_eV": {"300 K": [-0.11, -0.05, 0.02, 0.14], "600 K": [-0.29, -0.17, -0.05, 0.1], "900 K": [-0.5, -0.32, -0.14, 0.07]}, "conductivity_mass_in_electron_masses": {"300 K": [2.0, 2.0, 2.2, 3.4], "600 K": [3.1, 3.1, 3.2, 4.6], "900 K": [4.6, 4.6, 4.7, 6.2]}, "seebeck_mass_in_electron_masses": {"300 K": [1.9, 1.9, 1.9, 2.1], "600 K": [2.0, 2.0, 2.0, 1.8], "900 K": [1.8, 1.8, 1.8, 1.6]}, "highest_power_factor_over_relaxation_time_1e10_W_per_m_K2_s": {"300 K": 5.2, "600 K": 8.8, "900 K": 8.8}, "doping_at_that_power_factor_per_cm3": {"300 K": 2e+20, "600 K": 4e+20, "900 K": 4e+20}, "seebeck_coefficient_at_that_power_factor_microvolt_per_K": {"300 K": 139, "600 K": 178, "900 K": 195}, "gap_of_these_bands_eV": 1.81}, "ground_state": {"method": "r²SCAN+rVV10", "program": "dft", "energy_above_hull_meV_per_atom": 0, "magnetic_order": "none"}, "notes_on_the_results": {"notes": ["The bands are r²SCAN's, corrected by a fit to HSE06's own levels at 36 k-points. Near the edges the fit misses a point that is left out of it by about 2 meV, on average.", "The bands have a gap of 1.81 eV, against a gap of 1.03 eV in r²SCAN with spin–orbit coupling.", "Within 0.3 eV of their top, the valence bands have maxima at the zone-boundary point k = (0, 0.5, 0) (one valley) and at Γ (one valley, 0.20 eV lower). Here k is in the reciprocal axes of the conventional cell. Valleys with a barrier of under 15 meV between them count as one. Where two bands cross, the interpolation can make the crossing look like a valley.", "The sums count the calculated bands' states within 1.2 eV of the band edges, with BoltzTraP2's limit on the Fermi function's argument (fd._FD_XMAX) set to 60. For the second set, our script finds the mean squared velocity at each energy in bins of 0.005 meV, on up to eight randomly shifted k-meshes.", "BoltzTraP2 interpolated the bands from 341 k-points that symmetry leaves distinct, and misses further points near the edges by about 1 meV. The crystal's lattice planes lie up to 11.8 Å apart, so each k-point near a band edge was put on a line of 12 across the zone, at right angles to those planes. As a check, the sums were repeated with lines of half as many, and with a Fourier series that is smoother from one line to the next, each time with other random shifts. That changes the given tables of Seebeck coefficients and conductivities by 5% or less, with a coefficient's size taken as at least 86 μV/K and at most 500. Any that it changes by over 5%, or doesn't give, is null, as is an axis's coefficient wherever its conductivity is. So is any mass or power factor that rests on one, or itself changes by over 10%, or whose best doping isn't settled.", "The undoped values hang on the gap, and the coefficient above all on the assumption that electrons and holes have the same relaxation time. At 900 K they hold only for a perfect crystal, since a real one's defects can outnumber so few carriers. At 300 and 600 K so few carriers cross the gap that they aren't given.", "The remaining notes are on the crystal's structure and ground state.", "At its size, the gap in r²SCAN+rVV10 is typically 20 to 40% too narrow, by our tests, and can be under half the real one."]}, "run_times": {"this_property": ["r²SCAN single point (20 atoms, 24 k-points): 12 s on 4 vCPUs (AMD EPYC).", "r²SCAN single point (20 atoms, 90 k-points): 11 s on 16 vCPUs (AMD EPYC).", "r²SCAN single point with band energies, 2 runs (20 atoms, 24 k-points): 15 s (bands at 33 k-points) and 19 s (bands at 76 k-points) on 16 vCPUs (AMD EPYC).", "r²SCAN single point with band energies (20 atoms, 24 k-points, bands at 8 k-points): 16 s on 4 vCPUs (AMD EPYC).", "r²SCAN+SOC single point with band energies, 4 runs (20 atoms, 24 k-points): from 22 s (bands at 6 k-points) to 2.6 min (bands at 73 k-points) on 16 vCPUs, summing to 5.9 min.", "Gaussian-process model of a hybrid's correction to the bands, 3 runs: 1 s each on 4 vCPUs (AMD EPYC), summing to 3 s.", "HSE06+SOC single point with band energies, 5 runs (20 atoms, 12 k-points, bands at 6 k-points, light settings): 77 s to 2.8 min each on 32 vCPUs, summing to 12 min.", "r²SCAN+SOC single point with band energies, 3 runs (20 atoms, 24 k-points): from 2.5 min (bands at 70 k-points) to 3.9 min (bands at 71 k-points) on 16 vCPUs (Intel Xeon), summing to 8.9 min.", "BoltzTraP2, band interpolation and Boltzmann transport, 3 runs (20 atoms, 11 bands): from 9 s to 12 s (both of those: 341 irreducible k-points) on 4 vCPUs (AMD EPYC), summing to 31 s.", "BoltzTraP2, band interpolation and search for valleys (20 atoms, 11 bands, 136 irreducible k-points): 4 s on 4 vCPUs (AMD EPYC).", "Together these used 10 vCPU-hours."]}}